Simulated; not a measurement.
{"formula": "V2Fe3Ru3", "space_group": "R3m", "property": "magnetocrystalline anisotropy and orbital moments", "method": {"name": "r²SCAN with spin–orbit coupling, in the projected form, by second variation, summed by tetrahedra", "program": "dft", "known_error": "On 20 ferromagnetic metals in our tests, given their measured structures and orders, it had the measured easy direction for 16 and the anisotropy constant within a factor of two for 10, but another order can reverse its sign. r²SCAN has no unique form for spins that can tilt. On 60 random magnets with small cells, in the DFT code but with smearing, older PAW data and coarser k-meshes, the spin–orbit part in its multicollinear form, which we trust less, differed from the projected form's by a median of 21%, and had the other sign for 6. In the projected form, second variation came within 10% of self-consistent runs for 56 of the 58 of those that had both."}, "notes": ["The anisotropy is for 0 K, and includes the dipolar energy. We haven't tested the orbital moments against measurements.", "The remaining notes are on the crystal's structure and ground state.", "r²SCAN puts the magnetic metals Cr, Fe and Co too low in energy beside many of their compounds, so one that has been made can seem unstable, most of all where that element is among its competing phases.", "r²SCAN can give a metal moments that are too large, or that the real one lacks, and can choose the wrong order."], "caution": "The crystal's structure or ground state is in some doubt; see the notes after the results.", "values": {"anisotropy_constant_MJ_per_m3": -0.12, "anisotropy_energy_meV_per_magnetic_atom": -0.02, "easy_plane_at_right_angles_to": "c", "direction_is_clear_of_the_k_point_error": true, "field_that_turns_it_out_of_the_plane_T": 0.29, "spin_magnetisation_T": 1.08, "orbital_moments_μB": {"spins along c": {"V1": -0.013, "V2": -0.022, "Fe1": 0.051, "Fe2": 0.061, "Fe3": 0.057, "Ru1": 0.033, "Ru2": 0.03, "Ru3": 0.029}, "spins along a": {"V1": -0.014, "V2": -0.018, "Fe1": 0.053, "Fe2": 0.06, "Fe3": 0.059, "Ru1": 0.032, "Ru2": 0.025, "Ru3": 0.03}}}, "structure": {"cell": {"a": 4.186, "c": 20.489}, "sites": [["V", "3a", 0, 0, 0], ["V", "3a", 0, 0, 0.4983], ["Fe", "3a", 0, 0, 0.124], ["Fe", "3a", 0, 0, 0.2469], ["Fe", "3a", 0, 0, 0.7507], ["Ru", "3a", 0, 0, 0.3748], ["Ru", "3a", 0, 0, 0.6246], ["Ru", "3a", 0, 0, 0.8736]], "relaxed_in": "r²SCAN", "starting_structure": "a calculated one from the Alexandria database"}, "ground_state": {"method": "r²SCAN", "program": "dft", "energy_above_hull_meV_per_atom": 15, "magnetic_order": "ferrimagnetic"}, "notes_on_the_results": {"notes": ["In the calculated order, spins are parallel out to 2.52 Å, and opposed in all of the Fe1–V2 pairs at 2.56 Å and in all of the Fe3–V2 pairs at 2.93 Å. That leaves out the V atoms with smaller moments. An element's sites are numbered as they come in the structure. The real crystal's pattern can be another.", "Spin–orbit coupling is added to the collinear state by second variation. In r²SCAN the spin moments within atomic spheres are V1 −0.31, V2 −0.63, Fe1 2.51, Fe2 3.26, Fe3 3.15, Ru1 0.74, Ru2 0.63, Ru3 0.71 μB. The magnetic atoms are taken to be those of V2, Fe1, Fe2 and Fe3.", "The spins lie in the plane at right angles to c. Along c they cost 0.0198 meV per magnetic atom more, so K = −0.123 MJ/m³, to within about 0.014 from the k-points and how they are summed.", "In meV per magnetic atom, the energy along a less that along c is made of −0.0208 from spin–orbit coupling in second variation with smearing, +0.0009 from removing the smearing and +0.0001 from the dipolar fields between the atoms (without a sample's shape). Half the change in each element's spin–orbit energy is V +0.0008, Fe −0.0003, Ru −0.0209. That splits what two elements cause together equally between them, and would add up to the first part if second order were exact.", "Orbital moments are means over a site's atoms, projected on orthogonalised (Löwdin) atomic orbitals, in second variation, and positive where parallel to the atom's spin.", "As a magnet it has no easy axis, and so no magnetic hardness.", "The dipolar part is summed over the spin density of the run without spin–orbit coupling. It leaves out each atom's field on itself, taking an atom to be all the points that lie nearest to it.", "In its projected form, r²SCAN sees the spin density only along the direction that is being tested, so a tilt of the spins away from that direction has no exchange field.", "The finest k-mesh has 3,136 points. The directions' energies are summed on it by tetrahedra, which have no smearing but converge more slowly with the k-mesh. The density, the spin and orbital moments and the elements' shares have a Gaussian smearing of 0.1 eV. The PAW data and the cutoff, of 561 eV, are the defaults of the DFT code.", "The remaining notes are on the crystal's structure and ground state.", "The ground state leaves out spin–orbit coupling, which is strong on Ru, and can change or remove the moments, and with them the order and any gap."]}, "run_times": {"this_property": ["r²SCAN single point (8 atoms, 392 k-points, spin-polarised): 73 s on 4 vCPUs (Intel Xeon).", "NumPy and SciPy, dipolar sum over the spin density: 20 s on 4 vCPUs (Intel Xeon).", "r²SCAN single point with force-theorem magnetic anisotropy, continued from the converged state, 2 runs (8 atoms, 392 k-points, spin-polarised): 94 s and 6.8 min (3,136-point k-mesh for the non-self-consistent bands) on 4 vCPUs (Intel Xeon).", "Together these used 40 vCPU-minutes."]}}